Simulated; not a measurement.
{"formula": "MnRhTaO6", "space_group": "P4_2nm", "property": "band gap", "method": {"name": "HSE06, without phonons or spin–orbit coupling, but for the values that name the coupling", "program": "dft", "known_error": "In our tests on 44 magnetic insulators of 3d metals, HSE06 missed the measured gap, mostly an edge of absorption, by 0.7 eV on average, and was usually too wide."}, "notes": ["Whether the gap is direct is judged in the zone of the magnetic cell, which is twice as large as the crystal's primitive cell and folds its bands.", "That is with the moments along c, and is only an estimate, since a magnet's band edges may be other states in the two methods.", "The remaining notes are on the crystal's structure and ground state.", "r²SCAN+U can choose the wrong magnetic order, or give one to a crystal that really has none."], "values": {"band_gap_eV": 2.15, "gap_type": "indirect", "least_direct_gap_eV": 2.32, "band_gap_with_spin_orbit_eV": 2.16, "sizes_of_the_largest_moments_within_atomic_spheres_μB": {"Mn": 2.63}}, "structure": {"cell": {"a": 4.61, "c": 8.92}, "sites": [["Mn", "2a", 0, 0, 0], ["Rh", "2a", 0, 0, 0.3366], ["Ta", "2a", 0, 0, 0.6613], ["O", "4c", 0.1928, 0.1928, 0.1602], ["O", "4c", 0.1896, 0.1896, 0.8365], ["O", "4c", 0.2099, 0.2099, 0.5064]], "relaxed_in": "r²SCAN+U (U = 1.7 eV on Mn)", "starting_structure": "a calculated one from the Alexandria database"}, "ground_state": {"method": "r²SCAN+U", "program": "dft", "energy_above_hull_meV_per_atom": 22, "band_gap_eV": 0.88, "band_gap_with_spin_orbit_eV": 0.89, "magnetic_order": "antiferromagnetic"}, "notes_on_the_results": {"notes": ["The gap with spin–orbit coupling is HSE06's, plus the 0.01 eV that the coupling adds to the gap in r²SCAN+U on this structure."]}, "run_times": {"this_property": ["HSE06 single point with band energies (36 atoms, 45 k-points, bands at 10 k-points, spin-polarised): 2.6 min on 32 vCPUs (AMD EPYC)."]}}